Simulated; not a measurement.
{"formula": "Cr6C2N", "space_group": "P-31m", "property": "surface energy and work function", "of": {"face": "(1 0 -1 0)", "termination": "half a plane of Cr2N, with Cr2C at 1.43 Å beneath it as cut"}, "method": {"name": "r²SCAN on a slab", "program": "dft", "known_error": "In our r²SCAN tests on four faces of Fe and Ni, work functions were 0.25 to 1.0 eV too low, and Fe's mean surface energy matched measurement; other magnets' are untested."}, "notes": ["The slab was started in the crystal's magnetic order, and no other was tried at the face.", "The surface stress is rough: in our test on one face of a metal, it went from 0.8 to 1.9 N/m with the mesh and the thickness.", "The moments are sizes, for each element's outermost atoms, however deep those lie. Each is within a sphere whose radius is about 0.4 of its atom's shortest bond, so a change in that bond at the face changes the value by that alone.", "The cut leaves half of one plane on each side, and a face that ends in a whole plane can have very different values.", "The cut breaks 59.1 Cr–Cr (2.74 to 2.87 Å), 9.1 Cr–C (1.97 Å) and 9.1 Cr–N (1.98 Å) bonds per nm², for the two new faces together.", "The slab is bare and stoichiometric. A learned potential (PET-OMat) chose its cut and starting positions, from which r²SCAN relaxed it. A reconstruction may have been missed, and no other thickness was tried.", "The remaining notes are on the crystal's structure and ground state.", "r²SCAN can give a metal moments that are too large, or that the real one lacks, and can choose the wrong order.", "r²SCAN puts the magnetic metals Cr, Fe and Co too low in energy beside many of their compounds, so this crystal's energy above the hull may be too high."], "caution": "The crystal's structure or ground state is in some doubt; see the notes after the results.", "structure": {"cell": {"a": 4.893, "c": 4.455}, "sites": [["Cr", "6k", 0.3358, 0, 0.2548], ["C", "2c", "1/3", "2/3", 0], ["N", "1b", 0, 0, 0.5]], "relaxed_in": "r²SCAN", "starting_structure": "a calculated one, made by putting other elements into a structure from the Materials Project or the Crystallography Open Database and relaxing it with the learned potential PET-OMat", "slab": {"atoms": 72, "thickness_A": 16.8, "surface_cell": {"a": 4.94, "b": 8.91, "gamma": 90.5}}}, "values": {"surface_energy_J_per_m2": 2.48, "work_function_eV": 3.79, "tensile_surface_stress_averaged_over_directions_N_per_m": 0.7, "outer_atoms_move_out_from_slab_middle_A": {"Cr": -0.15, "N": -0.02}, "moment_within_spheres_of_topmost_atoms_μB": {"Cr": 2.25}, "their_moment_within_spheres_in_the_crystal_μB": {"Cr": 1.61}}, "ground_state": {"method": "r²SCAN", "program": "dft", "energy_above_hull_meV_per_atom": 76, "magnetic_order": "antiferromagnetic"}, "notes_on_the_results": {"notes": ["Another cut of this face gives 2.51 J/m², as the mean of its two sides.", "The remaining notes are on the crystal's structure and ground state.", "In its magnetic order, a distortion strains the crystal by up to 1.1% and shifts atoms by up to 0.09 Å, which is averaged out in the structure that is given."]}, "run_times": {"this_property": ["The learned potential PET-OMat, first guess at the structure, which DFT may not use (18 atoms): 12 s on 4 vCPUs (Intel Xeon).", "The learned potential PET-OMat, screening and relaxations of candidate slabs, 5 runs: from 46 s (at most 96 atoms, 1 face) to 4.3 min (at most 96 atoms, 10 faces) on 16 vCPUs (AMD EPYC), summing to 8.8 min.", "r²SCAN relaxation in a fixed cell, 5 runs (spin-polarised, cell with vacuum): from 2.2 min (54 atoms, 40 k-points, 8 steps) to 5.0 min (54 atoms, 40 k-points, 9 steps) on 16 vCPUs, summing to 17 min.", "r²SCAN single point, 9 runs (spin-polarised): from 39 s (18 atoms, 1,155 k-points) to 11 min (54 atoms, 77 k-points, cell with vacuum) on 16 vCPUs, summing to 30 min.", "Together these used 15 vCPU-hours.", "These runs were for 5 cuts of its faces together."]}}